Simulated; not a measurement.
{"formula": "SrLa2Au2", "space_group": "P4/mbm", "property": "Bader charges", "method": {"name": "r²SCAN, with Bader's analysis of the density", "program": "our DFT code", "known_error": "In our tests on over 100 crystals, our DFT code's and VASP's mean charges of an element differed by 0.01 e in the median, and by about 0.3 e at most, in perchlorates, where our DFT code's match a calculation with all the electrons."}, "notes": ["A Bader charge is not an oxidation state: in a salt it's usually smaller, and in an alloy it also counts how the atoms share the space.", "Our own script averages the atoms' charges, and gives any maximum of the density on a bond between two like atoms of a non-metal or metalloid to those atoms.", "Electrons between the atoms, as in an electride, count as an atom's unless the density has a maximum there.", "The values leave out spin–orbit coupling."], "structure": {"cell": {"a": 8.627, "c": 4.051}, "sites": [["Sr", "2a", 0, 0, 0], ["La", "4h", 0.1569, 0.6569, 0.5], ["Au", "4g", 0.3677, 0.8677, 0]], "relaxed_in": "r²SCAN", "starting_structure": "a calculated one from the Alexandria database"}, "values": {"mean_charges_e": {"Sr": 0.93, "La": 1.29, "Au": -1.76}, "mean_basin_volumes_Å3": {"Sr": 25.7, "La": 26.6, "Au": 36.0}}, "ground_state": {"method": "r²SCAN", "program": "our DFT code", "energy_above_hull_meV_per_atom": 56, "magnetic_order": "none"}, "run_times": {"this_property": ["Our DFT code, r²SCAN single point with Bader charges (10 atoms, 300 k-points): 42 s on 4 vCPUs (AMD EPYC)."]}}